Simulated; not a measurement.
{"formula": "YPt2Cu2", "space_group": "I4/mmm", "property": "relaxed structure and formation energy", "method": {"name": "r²SCAN", "program": "our DFT code", "known_error": "On alloys and other crystals with few anions or none in our tests, it missed measured formation enthalpies by 0.05 eV per atom and volumes by 1.5% on average. Its competing phases and elements may have used any of our builds. Put on one zero, their energies agreed within 0.13 meV per atom in nine of ten, but about one magnetic run in fifty ended in another state."}, "notes": ["A learned potential took the relaxation's first steps, and DFT finished it. No distortion of lower symmetry was looked for, except any that an order of spins or orbitals brings, so the crystal may be unstable against one.", "The values with spin–orbit coupling rest on a further run, with no atom moved. All the others leave it out. In our tests on six compounds, our DFT code and VASP differed by 0.01 eV per atom on average in the coupling's effect on the formation energy.", "The hull is built from a list of measured and predicted phases of these elements, in the same method. Most of those were relaxed by a learned potential and then loosely by DFT, which in a few left the potential's cell as it was.", "In our tests the cohesive energies of 22 transition metals missed by 0.4 eV per atom on average, and a compound carries its elements' errors in proportion.", "The states at the Fermi level are averaged over about 0.1 eV.", "The formation energy is relative to hcp Y (ferromagnetic in r²SCAN, unlike the real metal; the moments lower that metal by about 40 meV per Y atom), fcc Pt and fcc Cu.", "Our list of phases has no other structure of this formula, so none was compared."], "structure": {"cell": {"a": 3.766, "c": 12.132}, "sites": [["Y", "2a", 0, 0, 0], ["Pt", "4e", 0, 0, 0.3909], ["Cu", "4d", 0, 0.5, 0.25]], "relaxed_in": "r²SCAN", "before_relaxation": {"source": "a calculated one from the Alexandria database", "space_group": "I4/mmm", "cell": {"a": 3.771, "c": 12.425}, "sites": [["Y", "2a", 0, 0, 0], ["Pt", "4e", 0, 0, 0.392], ["Cu", "4d", 0, 0.5, 0.25]]}}, "values": {"formation_energy_eV_per_atom": -0.637, "energy_above_hull_meV_per_atom": 93, "cohesive_energy_eV_per_atom": 5.29, "band_gap_eV": 0.0, "states_at_fermi_level_per_eV_per_atom": 0.28, "unenhanced_sommerfeld_coefficient_mJ_per_K2_per_mol_of_atoms": 0.67, "density_g_per_cm3": 11.7, "volume_Å3_per_atom": 17.2, "magnetic_order": "none", "formation_energy_with_spin_orbit_eV_per_atom": -0.608, "band_gap_with_spin_orbit_eV": 0.0, "states_at_fermi_level_with_spin_orbit_per_eV_per_atom": 0.31, "dimensions_of_bonding": 3, "is_polar": false, "nearest_neighbours_Å": {"Pt–Cu": 2.54, "Y–Pt": 2.97}, "neighbours": {"Y": "8 Pt at 2.97 Å [distorted cube]", "Pt": "4 Cu at 2.54 Å, 1 Pt at 2.65 Å and 4 Y at 2.97 Å", "Cu": "4 Pt at 2.54 Å and 4 Cu at 2.66 Å"}, "shortest_distances_of_other_pairs_Å": {"Y–Cu": 3.57, "Y–Y": 3.77}, "lowest_mixture_of_other_formulas": [{"formula": "YPt2", "space_group": "Cmcm", "share_of_atoms": 0.6, "formation_energy_eV_per_atom": -1.216, "structure_is_from": "our own calculations"}, {"formula": "Cu", "share_of_atoms": 0.4}], "energy_above_that_mixture_meV_per_atom": 93}, "notes_on_the_results": {"notes": ["The YPt₂ in the mixture lies 45 meV per atom below a measured form, which is in space group Fd-3m (COD 2310882).", "No lower state came from starting with parallel spins."]}, "run_times": {"relaxation_and_ground_state": ["The learned potential PET-MAD, first guess at the structure, which DFT may not use (5 atoms): 16 s on 4 vCPUs (AMD EPYC).", "Our DFT code, r²SCAN single point, 5 runs (5 atoms): from 5 s (400 k-points, light settings) to 12 s (100 k-points, spin-polarised) on 4 vCPUs (Intel Xeon), summing to 45 s.", "Our DFT code, r²SCAN relaxation (5 atoms, 400 k-points, 5 steps): 12 s on 4 vCPUs (Intel Xeon).", "Our DFT code, r²SCAN single point with band energies (5 atoms, 512 k-points, bands at 223 k-points): 21 s on 4 vCPUs (Intel Xeon).", "Our DFT code, r²SCAN single point with density of states (5 atoms, 243 k-points, 1,944-point k-mesh for the density of states): 15 s on 4 vCPUs (Intel Xeon).", "Our DFT code, r²SCAN+SOC single point with density of states (5 atoms, 243 k-points, 1,944-point k-mesh for the density of states): 18 s on 16 vCPUs (Intel Xeon).", "Together these used 12 vCPU-minutes."]}}